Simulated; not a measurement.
{"formula": "V4CrIr", "space_group": "Cmmm", "property": "magnetic moments under pressure", "method": {"name": "r²SCAN, from cells of slightly less and more volume with the shape and atoms relaxed, at 0 K", "program": "dft", "known_error": "In our tests of r²SCAN on three strongly magnetic metals, the net moment's fall with pressure was within 12% of the measured one in two of them, but three times too small in YFe₂, and in 29 crystals whose d ln m/d ln V was 1 or more, another meta-GGA found no magnetic order in half, and typically differed by a factor of two in the rest."}, "notes": ["The values leave out spin–orbit coupling.", "The remaining notes are on the crystal's structure and ground state.", "r²SCAN puts the magnetic metals Cr, Fe and Co too low in energy beside many of their compounds, so one that has been made can seem unstable, most of all where that element is among its competing phases."], "caution": "The crystal's structure or ground state is in some doubt; see the notes after the results.", "values": {"log_moment_slope_with_log_volume": 23.4, "hydrostatic_bulk_modulus_GPa": 188}, "structure": {"cell": {"a": 4.176, "b": 8.964, "c": 4.178}, "sites": [["V", "4i", 0, 0.3323, 0], ["V", "4j", 0, 0.1662, 0.5], ["Cr", "2a", 0, 0, 0], ["Ir", "2c", 0.5, 0, 0.5]], "relaxed_in": "r²SCAN", "starting_structure": "a calculated one from the Alexandria database"}, "ground_state": {"method": "r²SCAN", "program": "dft", "energy_above_hull_meV_per_atom": 52, "magnetic_order": "antiferromagnetic", "kind_of_order_is_decided_in_this_method": false}, "notes_on_the_results": {"notes": ["With 2% less and more volume (steps of 0.02 in ln V), and the shape and atoms relaxed, in the same magnetic order, the pressure changes by +3.99 and −3.53 GPa, which is a bulk modulus of 188 GPa. Each 1% of volume changes a by 0.33%, b by 0.37% and c by 0.30%.", "The integral of the spin density's size, which is 0.51 μB per atom, changes by −55.87% when squeezed and by +37.78% when stretched, so d ln m/d ln V is 23.41.", "The remaining notes are on the crystal's structure and ground state.", "The magnetic order is undecided, since the lowest states are too close to rank with confidence. DFT often gives a metal weak moments that the real one lacks, so this one's may not be real."]}, "run_times": {"this_property": ["r²SCAN relaxation in a fixed cell, 7 runs (12 atoms, 576 k-points, spin-polarised): from 22 s to 72 s (both of those: 3 steps) on 16 vCPUs, summing to 5.1 min."]}}